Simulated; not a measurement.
{"material": "amorphous BaO on InAs", "family": "amorphous insulators on silicon, germanium and other cubic channels", "design": {"channel": "InAs", "host": "Ba", "guest": null, "share": 0.2, "nitrogen": 0}, "what": "one periodic stack of amorphous BaO and InAs(001), with two interfaces", "formula": "Ba66In48As40O78", "method": "A stack is periodic, with two abrupt interfaces on InAs(001), and has no native oxide, interlayer, hydrogen or fixed charge. Both of the channel's faces end in In. The insulator has just enough extra anions to take the electrons of the faces' cut bonds. The insulator was melted and quenched between the faces by the learned potential PET-MAD, with every mass set to 25 u, under restraints that keep the channel whole, its back bonds free of anions, the anions apart and the film unpolarised. Then r²SCAN relaxed it for up to about eight steps at one k-point, with the channel's inner planes held, and lined up the two sides by the potentials at their atoms. The insulator's edges are medians over 6 cells of the glass alone, which PET-MAD quenched and r²SCAN relaxed. They are from PBE0 with 1/ε∞ of exact exchange, in one snapshot of PET-MAD's zero-point and 300 K vibrations. The channel's edges are HSE06's at r²SCAN's lattice, with the valence edge raised as spin–orbit coupling raises r²SCAN's. The code is our DFT code, but for the channel's lattice and spin–orbit shift and the glass's ε∞, which are VASP's.", "check_against_measurements": {"summary": "This method failed its check, against internal photoemission from one group on 12 channels and photoemission from seven groups on silicon. Between channels, a change in the insulator's conduction edge over the channel's valence edge was 0.68 eV off (root mean square), where 0.5 was allowed and predicting no change gives 0.70. A change of insulator was 0.69 eV off for electrons, against 0.64, and 0.87 for holes, against 0.92. Without silica, both were about twice as far off as predicting no change. Against internal photoemission, the conduction edges of insulators other than silica lay 0.5 eV too low on silicon, on average, and 0.5 eV too high on germanium. Barriers for holes were 0.7 eV too high on average, and Al₂O₃'s and HfO₂'s on silicon 0.9 to 2.3 eV too high. Nine of the alloy channels weren't compared, SiGe among them. The channel's gap, which the barrier for electrons subtracts, is unchecked, as are the density, the permittivity and the bonds.", "properties": {}}, "caveats": ["The potential feels no long-range field, and it sets where the ions near the interface end up, and so the interface's dipole. Melting eight pairs again in r²SCAN moved their mean barriers by up to 0.7 eV, and the standard errors leave that out.", "A stack has a gap if r²SCAN gives it over 0.3 eV at its one k-point. The others are averaged in, and the mean is unsound if they are the majority.", "By our own rule, a cell is partly crystallised if its cations' strongest Bragg peak is over half a perfect crystal's. Glassy ones have 0.15 to 0.4 of it, and some lie between.", "The hybrid's gaps of these glasses can miss those of real films by about 2 eV either way. Silica's is 9.9 eV against a measured 8.9 (Afanas'ev and Stesmans, 2000)."], "this_stack": {"electron_barrier_ev": 2.499, "hole_barrier_ev": 0.961, "r2scan_gap_at_one_k_point_ev": 0.891}, "mean_of_all_stacks": {"electron_barrier_ev": 2.493, "hole_barrier_ev": 0.967, "percent_with_a_gap": 100.0}, "partly_crystallised": false, "strongest_bragg_peak_of_the_cations": 0.193, "mean_atom_of_the_channel_faces": {"bonds_to_insulator_anions": 1.938, "bonds_to_insulator_cations": 0.0, "bonds_along_the_face": 0.0, "share_with_under_four_bonds": 0.062}, "largest_force_left_ev_angstrom": 0.43, "quench_ps": 13.8, "structure_from_learned_potential": {"lattice_angstrom": [[12.219, 0.0, 0.0], [0.0, 12.219, 0.0], [0.0, 0.0, 40.998]], "sites_fractional": [["In", 0.9915, 0.9889, 0.3733], ["In", 0.289, 0.2797, 0.3755], ["In", 0.0295, 0.5304, 0.374], ["In", 0.2335, 0.7407, 0.3755], ["In", 0.5266, 0.0259, 0.3755], ["In", 0.7507, 0.2437, 0.3705], ["In", 0.5033, 0.4878, 0.3675], ["In", 0.7672, 0.7771, 0.3714], ["As", 0.1344, 0.3796, 0.3385], ["As", 0.3795, 0.127, 0.3383], ["As", 0.1294, 0.8774, 0.337], ["As", 0.3748, 0.6293, 0.337], ["As", 0.6382, 0.3758, 0.3328], ["As", 0.887, 0.1289, 0.3352], ["As", 0.6214, 0.8796, 0.3363], ["As", 0.8812, 0.6319, 0.3375], ["In", 0.0085, 0.2582, 0.2982], ["In", 0.2545, 0.0041, 0.2986], ["In", 0.0032, 0.7537, 0.2978], ["In", 0.2532, 0.5033, 0.2981], ["In", 0.5022, 0.2501, 0.2979], ["In", 0.7526, 0.0028, 0.2983], ["In", 0.4992, 0.7509, 0.2982], ["In", 0.759, 0.5085, 0.2974], ["As", 0.125, 0.125, 0.2608], ["As", 0.375, 0.375, 0.2608], ["As", 0.125, 0.625, 0.2608], ["As", 0.375, 0.875, 0.2608], ["As", 0.625, 0.125, 0.2608], ["As", 0.875, 0.375, 0.2608], ["As", 0.625, 0.625, 0.2608], ["As", 0.875, 0.875, 0.2608], ["In", 0.0, 0.0, 0.2235], ["In", 0.25, 0.25, 0.2235], ["In", 0.0, 0.5, 0.2235], ["In", 0.25, 0.75, 0.2235], ["In", 0.5, 0.0, 0.2235], ["In", 0.75, 0.25, 0.2235], ["In", 0.5, 0.5, 0.2235], ["In", 0.75, 0.75, 0.2235], ["As", 0.125, 0.375, 0.1863], ["As", 0.375, 0.125, 0.1863], ["As", 0.125, 0.875, 0.1863], ["As", 0.375, 0.625, 0.1863], ["As", 0.625, 0.375, 0.1863], ["As", 0.875, 0.125, 0.1863], ["As", 0.625, 0.875, 0.1863], ["As", 0.875, 0.625, 0.1863], ["In", 0.0, 0.25, 0.149], ["In", 0.25, 0.0, 0.149], ["In", 0.0, 0.75, 0.149], ["In", 0.25, 0.5, 0.149], ["In", 0.5, 0.25, 0.149], ["In", 0.75, 0.0, 0.149], ["In", 0.5, 0.75, 0.149], ["In", 0.75, 0.5, 0.149], ["As", 0.125, 0.125, 0.1118], ["As", 0.375, 0.375, 0.1118], ["As", 0.125, 0.625, 0.1118], ["As", 0.375, 0.875, 0.1118], ["As", 0.625, 0.125, 0.1118], ["As", 0.875, 0.375, 0.1118], ["As", 0.625, 0.625, 0.1118], ["As", 0.875, 0.875, 0.1118], ["In", 0.0012, 0.9985, 0.0748], ["In", 0.2484, 0.2508, 0.0752], ["In", 0.0029, 0.5026, 0.0726], ["In", 0.2524, 0.7408, 0.0725], ["In", 0.5021, 0.9986, 0.0755], ["In", 0.7531, 0.2482, 0.0755], ["In", 0.4991, 0.5037, 0.0735], ["In", 0.7496, 0.7474, 0.0737], ["As", 0.1325, 0.372, 0.0349], ["As", 0.3814, 0.1302, 0.0375], ["As", 0.1076, 0.8634, 0.034], ["As", 0.3803, 0.6206, 0.0306], ["As", 0.6257, 0.3686, 0.0385], ["As", 0.8834, 0.1304, 0.0379], ["As", 0.6236, 0.8781, 0.0364], ["As", 0.8722, 0.6277, 0.0325], ["In", 0.0065, 0.2465, 0.9976], ["In", 0.2716, 0.9735, 0.0123], ["In", 0.9366, 0.7946, 0.9929], ["In", 0.2934, 0.4441, 0.9968], ["In", 0.5219, 0.2371, 0.9981], ["In", 0.7408, 0.023, 0.0036], ["In", 0.4899, 0.7785, 0.996], ["In", 0.765, 0.4672, 0.0008], ["O", 0.3435, 0.7133, 0.5553], ["Ba", 0.5878, 0.834, 0.6681], ["Ba", 0.3279, 0.7133, 0.7616], ["O", 0.355, 0.8795, 0.9792], ["Ba", 0.7596, 0.5245, 0.43], ["Ba", 0.2172, 0.7218, 0.9543], ["Ba", 0.6751, 0.2117, 0.7798], ["O", 0.9015, 0.6329, 0.4842], ["O", 0.6469, 0.935, 0.6176], ["O", 0.3095, 0.7895, 0.4172], ["O", 0.8911, 0.3621, 0.9805], ["O", 0.9586, 0.8977, 0.8425], ["Ba", 0.2926, 0.252, 0.602], ["O", 0.1149, 0.8851, 0.5263], ["O", 0.6736, 0.4194, 0.4807], ["O", 0.7922, 0.274, 0.4187], ["Ba", 0.9438, 0.775, 0.5297], ["O", 0.7386, 0.735, 0.4198], ["Ba", 0.7258, 0.6844, 0.9246], ["O", 0.5995, 0.088, 0.7172], ["Ba", 0.3363, 0.5553, 0.4312], ["Ba", 0.9853, 0.2921, 0.7859], ["Ba", 0.2681, 0.0081, 0.4195], ["Ba", 0.0969, 0.0625, 0.5655], ["O", 0.1937, 0.9673, 0.8966], ["O", 0.3191, 0.7053, 0.9009], ["Ba", 0.7399, 0.0374, 0.4356], ["Ba", 0.466, 0.088, 0.4959], ["Ba", 0.4572, 0.5514, 0.9295], ["Ba", 0.0852, 0.4048, 0.8661], ["Ba", 0.9358, 0.7836, 0.4397], ["O", 0.5378, 0.738, 0.9501], ["O", 0.0893, 0.2449, 0.6055], ["O", 0.1851, 0.6525, 0.7252], ["O", 0.512, 0.9766, 0.4237], ["O", 0.6724, 0.6342, 0.8085], ["Ba", 0.2388, 0.2657, 0.4816], ["Ba", 0.3303, 0.2979, 0.7791], ["O", 0.7342, 0.7656, 0.5498], ["O", 0.8231, 0.1134, 0.9108], ["O", 0.6632, 0.8334, 0.874], ["O", 0.0643, 0.3702, 0.7315], ["Ba", 0.5009, 0.23, 0.8585], ["Ba", 0.1307, 0.1665, 0.7215], ["O", 0.837, 0.9178, 0.9732], ["O", 0.9307, 0.141, 0.5334], ["O", 0.5583, 0.5474, 0.4107], ["O", 0.7086, 0.506, 0.9561], ["O", 0.5051, 0.9317, 0.531], ["Ba", 0.036, 0.6348, 0.7737], ["O", 0.1608, 0.1625, 0.7823], ["O", 0.6859, 0.1699, 0.578], ["Ba", 0.5203, 0.76, 0.4215], ["Ba", 0.8404, 0.2786, 0.494], ["Ba", 0.4867, 0.0331, 0.5865], ["O", 0.6091, 0.5637, 0.8874], ["Ba", 0.5381, 0.7408, 0.584], ["Ba", 0.6813, 0.1458, 0.6387], ["O", 0.5556, 0.5096, 0.5687], ["Ba", 0.0501, 0.7963, 0.6917], ["Ba", 0.9959, 0.0179, 0.9302], ["Ba", 0.0391, 0.0363, 0.4845], ["O", 0.1476, 0.9876, 0.6856], ["Ba", 0.055, 0.5028, 0.4695], ["O", 0.0049, 0.7331, 0.9511], ["Ba", 0.4407, 0.0245, 0.7487], ["O", 0.3463, 0.2014, 0.7236], ["O", 0.0306, 0.2224, 0.8472], ["O", 0.1727, 0.7715, 0.8036], ["O", 0.2248, 0.5149, 0.9564], ["Ba", 0.5842, 0.2991, 0.4385], ["Ba", 0.1993, 0.1147, 0.8451], ["O", 0.3098, 0.4792, 0.6498], ["O", 0.9276, 0.6115, 0.6311], ["O", 0.4712, 0.1718, 0.7989], ["Ba", 0.8585, 0.3561, 0.6989], ["O", 0.4061, 0.2287, 0.5411], ["O", 0.6934, 0.372, 0.7402], ["Ba", 0.5198, 0.2691, 0.6993], ["O", 0.983, 0.4747, 0.8165], ["O", 0.9096, 0.1627, 0.6976], ["Ba", 0.6431, 0.8242, 0.4985], ["O", 0.1712, 0.7176, 0.6408], ["O", 0.7109, 0.2838, 0.8389], ["O", 0.8617, 0.9011, 0.3905], ["O", 0.2653, 0.4754, 0.4803], ["Ba", 0.0016, 0.0672, 0.6492], ["Ba", 0.3866, 0.9019, 0.9126], ["Ba", 0.1103, 0.5402, 0.622], ["O", 0.8637, 0.9066, 0.484], ["O", 0.8422, 0.0759, 0.785], ["O", 0.632, 0.1256, 0.9773], ["Ba", 0.8939, 0.2711, 0.5853], ["O", 0.4108, 0.8442, 0.6313], ["O", 0.8307, 0.4177, 0.5512], ["O", 0.9621, 0.4676, 0.4152], ["O", 0.9406, 0.9676, 0.5921], ["O", 0.8769, 0.9075, 0.6714], ["O", 0.0398, 0.2898, 0.4715], ["O", 0.4817, 0.7003, 0.481], ["Ba", 0.4088, 0.5556, 0.5222], ["Ba", 0.7622, 0.5226, 0.6136], ["Ba", 0.7812, 0.8323, 0.821], ["O", 0.6617, 0.1511, 0.4811], ["O", 0.2649, 0.0402, 0.4778], ["Ba", 0.8586, 0.1197, 0.8493], ["O", 0.4739, 0.0934, 0.9031], ["Ba", 0.5953, 0.3122, 0.5434], ["O", 0.9415, 0.8091, 0.7545], ["Ba", 0.0064, 0.5148, 0.9528], ["Ba", 0.7787, 0.4795, 0.8443], ["O", 0.1377, 0.6268, 0.4003], ["Ba", 0.533, 0.6957, 0.8508], ["Ba", 0.5, 0.4569, 0.6273], ["O", 0.0901, 0.1735, 0.9604], ["O", 0.4028, 0.5008, 0.7522], ["O", 0.4072, 0.3372, 0.9729], ["Ba", 0.2391, 0.4588, 0.7109], ["Ba", 0.235, 0.83, 0.5941], ["Ba", 0.0358, 0.947, 0.7867], ["O", 0.0408, 0.0304, 0.4196], ["Ba", 0.6582, 0.0043, 0.9205], ["Ba", 0.1283, 0.7928, 0.8632], ["Ba", 0.3358, 0.0139, 0.6634], ["Ba", 0.3448, 0.6911, 0.6701], ["Ba", 0.7369, 0.5589, 0.522], ["O", 0.2311, 0.2238, 0.4189], ["O", 0.5884, 0.6415, 0.6416], ["Ba", 0.6076, 0.5464, 0.7549], ["Ba", 0.7776, 0.0123, 0.5512], ["O", 0.4764, 0.2017, 0.6407], ["O", 0.6304, 0.1467, 0.3902], ["O", 0.4271, 0.8362, 0.7167], ["Ba", 0.3108, 0.836, 0.5039], ["O", 0.2745, 0.0453, 0.6045], ["O", 0.9212, 0.4523, 0.9011], ["O", 0.4013, 0.3854, 0.3948], ["Ba", 0.7839, 0.3221, 0.9251], ["Ba", 0.8092, 0.0049, 0.7232], ["Ba", 0.2946, 0.2006, 0.9295], ["O", 0.7471, 0.3488, 0.6445], ["Ba", 0.8358, 0.8174, 0.6195], ["Ba", 0.0147, 0.2575, 0.412], ["O", 0.2893, 0.2733, 0.8731]]}, "structure_after_r2scan": {"lattice_angstrom": [[12.219, 0.0, 0.0], [0.0, 12.219, 0.0], [0.0, 0.0, 40.998]], "sites_fractional": [["In", 0.98, 0.9817, 0.3768], ["In", 0.2728, 0.2712, 0.3763], ["In", 0.0197, 0.5241, 0.3749], ["In", 0.2326, 0.7423, 0.3738], ["In", 0.5126, 0.0181, 0.3743], ["In", 0.7345, 0.2339, 0.3712], ["In", 0.4861, 0.4886, 0.3684], ["In", 0.7562, 0.7764, 0.3732], ["As", 0.1248, 0.3752, 0.338], ["As", 0.3697, 0.1253, 0.3374], ["As", 0.1198, 0.8783, 0.3374], ["As", 0.3693, 0.6296, 0.3347], ["As", 0.6295, 0.3774, 0.3342], ["As", 0.8796, 0.1243, 0.3365], ["As", 0.6178, 0.8788, 0.3352], ["As", 0.8737, 0.6309, 0.3382], ["In", 0.0019, 0.252, 0.2991], ["In", 0.2485, 0.0, 0.2991], ["In", 0.9995, 0.7498, 0.2989], ["In", 0.2477, 0.4983, 0.2988], ["In", 0.4988, 0.2482, 0.2991], ["In", 0.7509, 0.0005, 0.2989], ["In", 0.4984, 0.7491, 0.2981], ["In", 0.7547, 0.505, 0.2985], ["As", 0.125, 0.125, 0.2608], ["As", 0.375, 0.375, 0.2608], ["As", 0.125, 0.625, 0.2608], ["As", 0.375, 0.875, 0.2608], ["As", 0.625, 0.125, 0.2608], ["As", 0.875, 0.375, 0.2608], ["As", 0.625, 0.625, 0.2608], ["As", 0.875, 0.875, 0.2608], ["In", 0.0, 0.0, 0.2235], ["In", 0.25, 0.25, 0.2235], ["In", 0.0, 0.5, 0.2235], ["In", 0.25, 0.75, 0.2235], ["In", 0.5, 0.0, 0.2235], ["In", 0.75, 0.25, 0.2235], ["In", 0.5, 0.5, 0.2235], ["In", 0.75, 0.75, 0.2235], ["As", 0.125, 0.375, 0.1863], ["As", 0.375, 0.125, 0.1863], ["As", 0.125, 0.875, 0.1863], ["As", 0.375, 0.625, 0.1863], ["As", 0.625, 0.375, 0.1863], ["As", 0.875, 0.125, 0.1863], ["As", 0.625, 0.875, 0.1863], ["As", 0.875, 0.625, 0.1863], ["In", 0.0, 0.25, 0.149], ["In", 0.25, 0.0, 0.149], ["In", 0.0, 0.75, 0.149], ["In", 0.25, 0.5, 0.149], ["In", 0.5, 0.25, 0.149], ["In", 0.75, 0.0, 0.149], ["In", 0.5, 0.75, 0.149], ["In", 0.75, 0.5, 0.149], ["As", 0.125, 0.125, 0.1118], ["As", 0.375, 0.375, 0.1118], ["As", 0.125, 0.625, 0.1118], ["As", 0.375, 0.875, 0.1118], ["As", 0.625, 0.125, 0.1118], ["As", 0.875, 0.375, 0.1118], ["As", 0.625, 0.625, 0.1118], ["As", 0.875, 0.875, 0.1118], ["In", 0.002, 0.9988, 0.0749], ["In", 0.2489, 0.2501, 0.0749], ["In", 0.0026, 0.5035, 0.072], ["In", 0.2528, 0.7398, 0.0728], ["In", 0.5032, 0.9968, 0.0753], ["In", 0.7542, 0.2467, 0.0754], ["In", 0.5007, 0.5012, 0.0737], ["In", 0.752, 0.745, 0.0732], ["As", 0.1338, 0.3735, 0.0352], ["As", 0.3815, 0.1273, 0.0381], ["As", 0.1106, 0.8639, 0.0359], ["As", 0.3776, 0.6163, 0.0325], ["As", 0.6261, 0.3656, 0.0389], ["As", 0.8843, 0.1292, 0.0379], ["As", 0.6241, 0.8733, 0.037], ["As", 0.8738, 0.6271, 0.0315], ["In", 0.0045, 0.2505, 0.998], ["In", 0.2734, 0.9708, 0.0118], ["In", 0.954, 0.7935, 0.9927], ["In", 0.2963, 0.4415, 0.9966], ["In", 0.5249, 0.2286, 0.999], ["In", 0.7466, 0.0128, 0.0042], ["In", 0.4879, 0.77, 0.9979], ["In", 0.7656, 0.4623, 0.0003], ["O", 0.2939, 0.7017, 0.5642], ["Ba", 0.5779, 0.8448, 0.6716], ["Ba", 0.3329, 0.7211, 0.7642], ["O", 0.3598, 0.8756, 0.9802], ["Ba", 0.747, 0.5074, 0.423], ["Ba", 0.2511, 0.7125, 0.9474], ["Ba", 0.6673, 0.2198, 0.7827], ["O", 0.8891, 0.6438, 0.4929], ["O", 0.6475, 0.9555, 0.6248], ["O", 0.3036, 0.7786, 0.4172], ["O", 0.8939, 0.3674, 0.9804], ["O", 0.9866, 0.9442, 0.8402], ["Ba", 0.2719, 0.2688, 0.6045], ["O", 0.0843, 0.8894, 0.5284], ["O", 0.6717, 0.4252, 0.474], ["O", 0.7771, 0.268, 0.4185], ["Ba", 0.9301, 0.7616, 0.5431], ["O", 0.7246, 0.7207, 0.4194], ["Ba", 0.7236, 0.6985, 0.9277], ["O", 0.5904, 0.108, 0.7202], ["Ba", 0.3, 0.5464, 0.4308], ["Ba", 0.9692, 0.3224, 0.7894], ["Ba", 0.2605, 0.0022, 0.4255], ["Ba", 0.0798, 0.0775, 0.5675], ["O", 0.1992, 0.0127, 0.9015], ["O", 0.3139, 0.7523, 0.8919], ["Ba", 0.7034, 0.0379, 0.4385], ["Ba", 0.4364, 0.1003, 0.5096], ["Ba", 0.5012, 0.5114, 0.9364], ["Ba", 0.0909, 0.4319, 0.8668], ["Ba", 0.9031, 0.7875, 0.4477], ["O", 0.5245, 0.7087, 0.9539], ["O", 0.0688, 0.2496, 0.6057], ["O", 0.1913, 0.6654, 0.7268], ["O", 0.4978, 0.9624, 0.4209], ["O", 0.6548, 0.6496, 0.8101], ["Ba", 0.2183, 0.2654, 0.4857], ["Ba", 0.3169, 0.3091, 0.7824], ["O", 0.715, 0.7725, 0.5553], ["O", 0.8339, 0.1223, 0.9112], ["O", 0.6512, 0.8404, 0.8882], ["O", 0.0478, 0.4004, 0.736], ["Ba", 0.4963, 0.2565, 0.8592], ["Ba", 0.116, 0.1909, 0.7244], ["O", 0.8437, 0.9095, 0.9743], ["O", 0.9068, 0.142, 0.5391], ["O", 0.533, 0.5439, 0.4128], ["O", 0.6958, 0.4924, 0.9567], ["O", 0.4661, 0.9312, 0.5434], ["Ba", 0.0384, 0.6386, 0.7737], ["O", 0.1343, 0.1782, 0.7844], ["O", 0.6608, 0.1783, 0.5826], ["Ba", 0.5092, 0.7484, 0.4312], ["Ba", 0.8037, 0.2686, 0.4962], ["Ba", 0.4766, 0.0371, 0.5974], ["O", 0.6204, 0.5658, 0.8891], ["Ba", 0.5135, 0.7402, 0.587], ["Ba", 0.6653, 0.1735, 0.6447], ["O", 0.5301, 0.5172, 0.5727], ["Ba", 0.0509, 0.8165, 0.6981], ["Ba", 0.0047, 0.0248, 0.931], ["Ba", 0.0055, 0.0337, 0.4886], ["O", 0.1377, 0.0057, 0.6936], ["Ba", 0.0191, 0.4892, 0.4785], ["O", 0.0343, 0.7378, 0.9527], ["Ba", 0.4383, 0.036, 0.7529], ["O", 0.3334, 0.2032, 0.7277], ["O", 0.0171, 0.256, 0.8497], ["O", 0.1796, 0.7951, 0.8014], ["O", 0.2403, 0.5029, 0.9535], ["Ba", 0.5545, 0.3033, 0.4391], ["Ba", 0.1769, 0.1354, 0.8461], ["O", 0.2875, 0.5013, 0.6504], ["O", 0.922, 0.6285, 0.6126], ["O", 0.4664, 0.1887, 0.8006], ["Ba", 0.8514, 0.3722, 0.7007], ["O", 0.3632, 0.262, 0.5425], ["O", 0.6932, 0.3851, 0.7432], ["Ba", 0.5031, 0.2918, 0.7071], ["O", 0.9849, 0.503, 0.8181], ["O", 0.9028, 0.1773, 0.7029], ["Ba", 0.6191, 0.8456, 0.5084], ["O", 0.154, 0.7453, 0.647], ["O", 0.7119, 0.3014, 0.8408], ["O", 0.8432, 0.9037, 0.393], ["O", 0.2285, 0.48, 0.4829], ["Ba", 0.9939, 0.0787, 0.6528], ["Ba", 0.3841, 0.9372, 0.9136], ["Ba", 0.1186, 0.5768, 0.616], ["O", 0.8185, 0.9244, 0.4835], ["O", 0.7936, 0.0468, 0.7901], ["O", 0.6336, 0.1148, 0.98], ["Ba", 0.8742, 0.2921, 0.5873], ["O", 0.4022, 0.8651, 0.6353], ["O", 0.7808, 0.4106, 0.5463], ["O", 0.9621, 0.4664, 0.4181], ["O", 0.9392, 0.9699, 0.5984], ["O", 0.8779, 0.9133, 0.6781], ["O", 0.0139, 0.2733, 0.4752], ["O", 0.4701, 0.7053, 0.4929], ["Ba", 0.3709, 0.5533, 0.5286], ["Ba", 0.7435, 0.5399, 0.6105], ["Ba", 0.7997, 0.8497, 0.8106], ["O", 0.6145, 0.1599, 0.4816], ["O", 0.2549, 0.0425, 0.484], ["Ba", 0.8596, 0.1255, 0.8492], ["O", 0.4755, 0.1239, 0.9052], ["Ba", 0.5744, 0.3239, 0.5499], ["O", 0.9269, 0.8105, 0.7641], ["Ba", 0.0209, 0.5218, 0.9559], ["Ba", 0.7697, 0.5032, 0.8446], ["O", 0.1393, 0.6199, 0.3941], ["Ba", 0.5292, 0.7132, 0.8582], ["Ba", 0.4798, 0.4668, 0.6322], ["O", 0.0911, 0.1848, 0.961], ["O", 0.399, 0.4874, 0.7511], ["O", 0.4133, 0.3336, 0.9754], ["Ba", 0.2264, 0.4709, 0.7113], ["Ba", 0.2178, 0.8576, 0.6011], ["Ba", 0.056, 0.9567, 0.7832], ["O", 0.0366, 0.0225, 0.4219], ["Ba", 0.6608, 0.0244, 0.9202], ["Ba", 0.1383, 0.8153, 0.861], ["Ba", 0.3242, 0.0364, 0.6713], ["Ba", 0.333, 0.7083, 0.6737], ["Ba", 0.7048, 0.5683, 0.5172], ["O", 0.2204, 0.2202, 0.4208], ["O", 0.5789, 0.6548, 0.6435], ["Ba", 0.5981, 0.5546, 0.7576], ["Ba", 0.7657, 0.0149, 0.5628], ["O", 0.4663, 0.2417, 0.6461], ["O", 0.6032, 0.1497, 0.3892], ["O", 0.4208, 0.8458, 0.721], ["Ba", 0.2855, 0.8372, 0.5132], ["O", 0.2589, 0.0662, 0.6126], ["O", 0.9333, 0.4777, 0.9048], ["O", 0.381, 0.3844, 0.3931], ["Ba", 0.8017, 0.3333, 0.9202], ["Ba", 0.7941, 0.0207, 0.7255], ["Ba", 0.2828, 0.2222, 0.9275], ["O", 0.7581, 0.363, 0.6426], ["Ba", 0.8292, 0.8248, 0.6264], ["Ba", 0.9999, 0.2497, 0.4158], ["O", 0.2838, 0.2955, 0.8698]]}, "definitions": "The barrier for holes is the channel's valence edge less the insulator's, and that for electrons is the insulator's conduction edge less the channel's. By our own rule, the glass's valence edge passes over one filled level for every 20 anions, which in oxides usually puts it 0.2 to 0.7 eV under the highest, and with nitrogen can put it further. Its conduction edge passes over up to as many empty levels that are spread over fewer than ten atoms.", "run_times": ["r²SCAN and HSE06 on the channel's crystal in our DFT code (8 atoms): 52 s on 16 vCPUs (AMD EPYC).", "melt, quench and vibrations of the glass with PET-MAD, 6 runs (88 atoms): 935 to 1,506 s each on 4 vCPUs (AMD EPYC).", "r²SCAN relaxation of the glass in our DFT code, 6 runs (88 atoms): 201 to 2,735 s each on 16 vCPUs (AMD EPYC, Intel Xeon).", "levels of the glass in our DFT code, once with HSE06 and twice with dielectric-dependent PBE0, 6 runs (88 atoms): 299 to 526 s each on 16 vCPUs (AMD EPYC, Intel Xeon).", "melt and quench of the insulator on the channel with PET-MAD, 10 runs (232 atoms): 557 to 1,295 s each on 16 vCPUs (AMD EPYC, Intel Xeon).", "r²SCAN relaxation of the stack in our DFT code, 10 runs (232 atoms): 447 to 1,431 s each on 16 vCPUs (AMD EPYC, Intel Xeon)."]}